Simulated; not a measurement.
{"material": "amorphous SiO₂/largely crystalline HfO₂ with an oxide layer of 75% Ca and 25% Mg", "family": "dipole layers between amorphous silica and largely crystalline hafnia", "design": {"dopant": "Ca", "codopant": "Mg", "share": 25}, "added_cations_1e14_per_cm2": {"Ca": 5.44, "Mg": 1.81}, "method": "Learned potentials made this structure. NEP89 quenched the two films, and PET-MAD relaxed them, and then, with every mass set to 25 u, melted the middle of the stack at 5000 K, held it at 3200 K for 4.5 ps, cooled it to 1400 K in 9 ps and then to 100 K, and relaxed it. r²SCAN at 500 eV (PAW, Γ point, dipole correction) then relaxed it for up to 12 steps, towards 0.12 eV/Å. Atoms tagged 0 stayed where the potentials put them, and those tagged 2 moved as one body. The undoped stacks' and crystalline oxides' values were calculated beforehand in the DFT code, with the same PAW files. A threshold shift is the vacuum step of a blank, which is the same stack with a layer of HfO₂, less this stack's.", "check_against_measurements": "This method missed its check: for six elements, differences between mean shifts were 0.32 V off, where 0.25 was allowed and predicting no change gives 0.44. That supports a large change's direction, and not its size. The other quantities are unchecked. No measured shift was compared for Ca.", "limits": "There is no silicon channel, gate metal or fixed charge, and the layer was put at the interface by hand. The potentials have no explicit long-range electrostatics. PET-MAD's energies favour large dipoles more than r²SCAN's do, so it probably exaggerates differences between layers. The slab's free faces can set its gap. The melt's height is fixed by an assumed volume for each oxide, which the added thickness mostly repeats.", "note": "This is one small glass. Its step scatters from glass to glass by 0.6 to 1.2 V, depending on the layer, so only the mean of many is a prediction. A state's shares are as the DFT code divides it among the atoms, and another division would give other shares.", "zero_of_the_shifts": "The blank only adds HfO₂ to HfO₂, which should shift nothing, yet its vacuum step lies 0.26 ± 0.05 V from that of the stack with no layer, for an unknown cause. So the zero of these shifts is unsure by about that much, and those from the blank were mostly more negative than the measured ones.", "threshold_shift_of_all_cells_V": {"mean": -0.756, "standard_error": 0.079, "cells": 127, "mean_from_the_stack_with_no_layer": -0.495}, "r2SCAN": {"vacuum_step_hafnia_less_silica_eV": -1.137, "slab_gap_eV": 3.527, "highest_filled_state_shares": {"O": 0.94, "Si": 0.04, "Hf": 0.0, "Ca": 0.02, "Mg": 0.0}, "lowest_empty_state_shares": {"O": 0.39, "Si": 0.0, "Hf": 0.61, "Ca": 0.0, "Mg": 0.0}, "threshold_shift_V": -0.552, "largest_force_left_eV_per_angstrom": 0.058, "dopants": {"Ca": {"effective_coordination_number": 5.02, "oxygen_bond_angstrom": 2.352, "share_of_its_oxygens_on_Si": 0.92, "share_of_its_oxygens_on_Hf": 0.38}, "Mg": {"effective_coordination_number": 3.67, "oxygen_bond_angstrom": 1.967, "share_of_its_oxygens_on_Si": 0.86, "share_of_its_oxygens_on_Hf": 0.29}}, "Si_O_Si_bridges": 36, "oxygens_on_one_Si": 24, "O_O_bonds": 0}, "structure_from_the_learned_potentials": {"cell_angstrom": [10.5, 10.5, 28.0], "elements": "O O O O O O O O O Si O O Si Si O Si Si Si O O O O O O O Si O O O O O Si O O O O O O O O O O Si Si Si O Si O O O Si O O O Si Si O O Si Si Si O Si O Si Si O O Si O Si Si O Hf O O O O O O O Hf Hf O O O Hf Hf O Hf O O O Hf Hf O Hf O O O Hf O O O O O O Hf O O O O Hf O O Hf O Hf Hf O O O O Hf O Hf O O O O O Hf O Hf Hf O Hf Hf O Hf O Hf O O Ca O O Ca Ca Mg O O O Mg Ca Ca O O O Ca", "tags": "1001000100101011101011011101100011011110001100100000001011101111101100002221211212211121211222111111121212112122211111221221121112222212212221221111111111111111", "positions_angstrom": [[0.737, 1.117, 9.898], [7.977, 2.748, 6.721], [0.426, 9.484, 7.303], [4.93, 0.538, 17.275], [2.584, 2.646, 5.593], [4.185, 0.449, 6.054], [9.515, 9.741, 5.116], [0.405, 10.164, 12.023], [2.039, 4.202, 7.62], [7.746, 1.691, 7.916], [0.975, 7.465, 11.553], [6.371, 1.012, 7.46], [2.271, 0.875, 9.362], [0.568, 9.525, 5.677], [3.22, 1.684, 10.433], [5.213, 4.654, 9.421], [4.891, 1.818, 10.313], [9.56, 9.828, 8.091], [5.271, 0.27, 9.974], [1.297, 8.131, 5.179], [8.572, 5.866, 10.064], [2.867, 9.81, 9.562], [8.597, 4.931, 5.479], [1.65, 5.588, 9.786], [7.642, 2.285, 9.397], [4.412, 7.484, 11.928], [0.085, 3.268, 6.091], [0.869, 4.852, 12.147], [5.43, 5.037, 10.927], [8.351, 9.051, 7.335], [9.152, 0.88, 7.921], [5.559, 10.349, 6.712], [7.55, 0.709, 17.025], [6.11, 2.03, 11.474], [2.138, 6.81, 7.355], [2.07, 9.993, 16.343], [9.729, 9.516, 9.659], [7.991, 0.582, 14.304], [3.297, 6.267, 11.83], [9.245, 4.48, 8.063], [2.243, 1.184, 7.746], [7.773, 6.522, 7.43], [1.708, 6.068, 11.461], [9.823, 7.046, 15.33], [9.147, 3.828, 6.555], [1.614, 5.299, 5.297], [8.652, 0.875, 15.737], [8.038, 7.598, 5.094], [1.598, 0.23, 5.344], [6.657, 4.666, 8.69], [1.607, 3.85, 6.101], [4.051, 5.562, 8.613], [10.165, 6.702, 6.459], [6.602, 9.758, 5.573], [7.729, 2.164, 11.021], [1.216, 6.734, 6.02], [8.51, 7.387, 14.445], [7.796, 4.368, 14.184], [4.536, 9.421, 9.45], [2.69, 1.112, 6.176], [6.776, 4.195, 15.381], [3.565, 8.701, 12.642], [10.129, 0.185, 10.739], [4.726, 8.121, 10.377], [2.469, 0.943, 15.603], [8.066, 5.465, 8.611], [4.885, 3.027, 9.258], [8.722, 0.854, 11.227], [8.619, 6.443, 6.058], [5.19, 9.317, 7.944], [2.451, 5.576, 8.368], [8.099, 9.102, 5.724], [5.596, 4.046, 21.089], [4.126, 7.547, 22.476], [2.831, 2.3, 22.851], [1.677, 5.737, 19.303], [5.273, 9.296, 22.902], [6.882, 5.785, 19.217], [4.331, 7.494, 17.092], [8.126, 4.048, 20.899], [4.699, 3.98, 17.435], [6.713, 5.796, 21.38], [1.462, 2.299, 21.376], [10.298, 0.856, 18.093], [9.528, 9.118, 18.851], [9.971, 3.767, 18.036], [1.463, 9.298, 21.374], [0.459, 5.668, 17.639], [0.024, 2.296, 22.903], [3.226, 0.587, 18.757], [7.258, 4.261, 17.051], [2.832, 9.301, 22.849], [2.83, 5.802, 22.85], [4.126, 0.546, 22.479], [8.265, 4.221, 18.831], [1.768, 2.312, 19.242], [3.125, 3.946, 18.783], [4.236, 9.252, 18.898], [9.366, 2.319, 15.897], [4.143, 5.829, 19.008], [5.637, 9.117, 17.347], [2.876, 7.548, 20.892], [1.72, 9.392, 19.107], [5.271, 5.796, 22.902], [10.315, 5.503, 15.557], [8.081, 5.799, 22.855], [5.753, 7.179, 12.777], [5.816, 2.286, 17.555], [0.346, 4.049, 21.09], [5.609, 9.044, 15.327], [0.347, 7.549, 21.089], [0.025, 9.298, 22.902], [9.377, 7.548, 22.482], [1.208, 1.857, 15.169], [9.653, 10.096, 15.946], [5.549, 5.846, 17.531], [6.05, 2.714, 15.493], [0.44, 9.156, 17.256], [4.125, 4.046, 22.48], [8.126, 0.548, 20.897], [5.847, 5.569, 15.447], [8.083, 2.3, 22.857], [8.128, 7.547, 20.897], [0.663, 2.411, 17.133], [9.429, 5.925, 19.028], [6.714, 2.298, 21.382], [3.545, 0.552, 14.523], [7.294, 2.314, 19.115], [1.6, 7.403, 17.356], [2.876, 0.548, 20.893], [5.598, 0.548, 21.09], [9.379, 0.547, 22.48], [0.348, 0.548, 21.086], [1.462, 5.8, 21.376], [3.019, 7.564, 18.776], [5.273, 2.297, 22.906], [6.714, 9.298, 21.379], [8.516, 0.381, 18.838], [5.6, 7.547, 21.088], [9.376, 4.047, 22.483], [8.082, 9.3, 22.854], [8.274, 7.551, 18.728], [2.874, 4.048, 20.895], [0.024, 5.798, 22.904], [10.2, 4.284, 10.315], [9.591, 7.425, 16.98], [1.825, 4.211, 17.203], [5.734, 0.673, 14.315], [9.56, 9.405, 13.713], [6.507, 7.359, 14.634], [8.52, 3.392, 11.662], [2.73, 1.725, 17.052], [4.416, 2.218, 19.154], [1.956, 9.051, 11.61], [3.226, 8.592, 14.884], [9.968, 3.746, 13.975], [0.521, 8.081, 14.959], [6.92, 7.472, 17.247], [7.006, 9.36, 19.117], [7.238, 5.447, 11.999]]}, "structure_after_r2SCAN": {"cell_angstrom": [10.5, 10.5, 28.0], "elements": "O O O O O O O O O Si O O Si Si O Si Si Si O O O O O O O Si O O O O O Si O O O O O O O O O O Si Si Si O Si O O O Si O O O Si Si O O Si Si Si O Si O Si Si O O Si O Si Si O Hf O O O O O O O Hf Hf O O O Hf Hf O Hf O O O Hf Hf O Hf O O O Hf O O O O O O Hf O O O O Hf O O Hf O Hf Hf O O O O Hf O Hf O O O O O Hf O Hf Hf O Hf Hf O Hf O Hf O O Ca O O Ca Ca Mg O O O Mg Ca Ca O O O Ca", "tags": "1001000100101011101011011101100011011110001100100000001011101111101100002221211212211121211222111111121212112122211111221221121112222212212221221111111111111111", "positions_angstrom": [[0.694, 1.255, 9.828], [7.977, 2.748, 6.721], [0.426, 9.484, 7.303], [4.69, 1.18, 16.907], [2.584, 2.646, 5.593], [4.185, 0.449, 6.054], [9.515, 9.741, 5.116], [0.419, 10.32, 11.949], [2.039, 4.202, 7.62], [7.746, 1.691, 7.916], [0.888, 7.519, 11.373], [6.371, 1.012, 7.46], [2.241, 0.954, 9.355], [0.568, 9.525, 5.677], [3.192, 1.756, 10.422], [5.202, 4.648, 9.406], [4.856, 1.852, 10.279], [9.56, 9.828, 8.091], [5.212, 0.302, 9.949], [1.297, 8.131, 5.179], [8.594, 5.916, 10.032], [2.8, 9.882, 9.541], [8.597, 4.931, 5.479], [1.635, 5.574, 9.76], [7.622, 2.287, 9.399], [4.288, 7.625, 11.847], [0.085, 3.268, 6.091], [0.807, 4.95, 12.093], [5.383, 4.998, 10.92], [8.351, 9.051, 7.335], [9.152, 0.88, 7.921], [5.559, 10.349, 6.712], [7.289, 1.336, 16.708], [6.06, 2.055, 11.463], [2.138, 6.81, 7.355], [1.814, 10.651, 16.024], [9.738, 9.571, 9.666], [7.746, 1.26, 13.998], [3.225, 6.366, 11.797], [9.245, 4.48, 8.063], [2.243, 1.184, 7.746], [7.773, 6.522, 7.43], [1.65, 6.141, 11.39], [9.644, 7.652, 14.995], [9.147, 3.828, 6.555], [1.614, 5.299, 5.297], [8.395, 1.515, 15.439], [8.038, 7.598, 5.094], [1.598, 0.23, 5.344], [6.657, 4.666, 8.69], [1.607, 3.85, 6.101], [4.051, 5.562, 8.613], [10.165, 6.702, 6.459], [6.602, 9.758, 5.573], [7.693, 2.232, 11.03], [1.216, 6.734, 6.02], [8.327, 7.977, 14.121], [7.669, 4.93, 13.96], [4.46, 9.47, 9.403], [2.69, 1.112, 6.176], [6.571, 4.792, 15.083], [3.431, 8.848, 12.519], [10.12, 0.304, 10.674], [4.598, 8.143, 10.273], [2.219, 1.572, 15.235], [8.066, 5.465, 8.611], [4.885, 3.026, 9.192], [8.699, 0.909, 11.233], [8.619, 6.443, 6.058], [5.19, 9.317, 7.944], [2.451, 5.576, 8.368], [8.099, 9.102, 5.724], [5.373, 4.7, 20.733], [3.904, 8.201, 22.12], [2.608, 2.954, 22.495], [1.466, 6.392, 18.952], [5.05, 9.951, 22.546], [6.666, 6.428, 18.861], [4.114, 8.146, 16.731], [7.903, 4.702, 20.543], [4.48, 4.629, 17.114], [6.49, 6.451, 21.024], [1.239, 2.954, 21.02], [10.076, 1.48, 17.792], [9.292, 9.747, 18.507], [9.774, 4.41, 17.73], [1.24, 9.953, 21.018], [0.244, 6.304, 17.306], [-0.199, 2.951, 22.547], [3.0, 1.225, 18.389], [7.042, 4.855, 16.736], [2.609, 9.956, 22.493], [2.607, 6.457, 22.494], [3.903, 1.201, 22.123], [8.057, 4.856, 18.492], [1.541, 2.961, 18.875], [2.905, 4.606, 18.432], [4.02, 9.902, 18.539], [9.13, 2.932, 15.653], [3.928, 6.493, 18.667], [5.434, 9.779, 16.99], [2.653, 8.203, 20.536], [1.496, 10.034, 18.763], [5.048, 6.45, 22.546], [10.16, 6.125, 15.228], [7.858, 6.454, 22.499], [5.691, 7.427, 12.589], [5.579, 2.923, 17.231], [0.123, 4.703, 20.734], [5.432, 9.68, 14.983], [0.124, 8.203, 20.733], [-0.198, 9.952, 22.546], [9.154, 8.202, 22.126], [0.952, 2.492, 14.825], [9.376, 10.722, 15.65], [5.33, 6.49, 17.196], [5.807, 3.338, 15.168], [0.202, 9.789, 16.926], [3.902, 4.7, 22.124], [7.904, 1.202, 20.541], [5.649, 6.161, 15.147], [7.86, 2.954, 22.5], [7.905, 8.201, 20.541], [0.448, 3.034, 16.844], [9.207, 6.566, 18.689], [6.491, 2.953, 21.026], [3.275, 1.116, 14.16], [7.061, 2.954, 18.784], [1.395, 8.047, 17.003], [2.653, 1.203, 20.537], [5.375, 1.203, 20.734], [9.156, 1.201, 22.124], [0.125, 1.202, 20.73], [1.239, 6.454, 21.02], [2.805, 8.22, 18.425], [5.05, 2.951, 22.55], [6.491, 9.952, 21.023], [8.285, 1.012, 18.505], [5.377, 8.201, 20.732], [9.153, 4.702, 22.127], [7.859, 9.955, 22.498], [8.053, 8.181, 18.368], [2.651, 4.703, 20.539], [-0.199, 6.453, 22.548], [10.193, 4.278, 10.278], [9.374, 8.034, 16.638], [1.609, 4.848, 16.868], [5.478, 1.327, 13.962], [9.25, 10.029, 13.463], [6.348, 7.943, 14.381], [8.476, 3.478, 11.627], [2.508, 2.369, 16.678], [4.18, 2.852, 18.804], [1.831, 9.106, 11.488], [2.98, 9.148, 14.694], [9.859, 4.194, 13.786], [0.306, 8.73, 14.652], [6.706, 8.109, 16.876], [6.78, 9.999, 18.764], [7.171, 5.741, 11.866]]}, "run_times": ["melt and quench of 2 cells with the learned potential PET-MAD, 64 runs (160 atoms): 1,933 to 5,438 s each on 4 vCPUs (AMD EPYC, Intel Xeon).", "r²SCAN relaxation, 127 runs (160 atoms): 93 to 488 s each on 16 vCPUs (AMD EPYC, Intel Xeon).", "HSE06 single point, 4 runs (160 atoms): 426 to 916 s each on 16 vCPUs (AMD EPYC, Intel Xeon)."]}